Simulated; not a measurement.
{"formula": "YFe2Ge2", "space_group": "I4/mmm", "property": "vacancy", "of": {"defect": "Ge vacancy", "charge": 0}, "method": {"name": "r²SCAN supercell, relaxed in a fixed cell", "program": "dft", "known_error": "In 25 pure metals the vacancy's energy was 0.3 eV from the measured one on average and up to 1.1 eV off; no alloy or metallic compound was checked, and of magnetic compounds only two oxides, whose O vacancies were 0.3 and 0.9 eV too high."}, "notes": ["It is in a ferromagnetic supercell of 60 atoms that repeats every 10.9 Å.", "In the compound the chemical potential of Ge is at most its element's, and wherever it is lower, the vacancy costs less by as much.", "The remaining notes are on the crystal's structure and ground state.", "r²SCAN can give a metal moments that are too large, or that the real one lacks, and can choose the wrong order."], "values": {"formation_energy_with_its_atom_put_in_its_element_eV": 2.55, "the_same_with_no_atom_moved_eV": 2.76, "element_as": "Ge (space group Fd-3m)", "change_of_net_moment_muB": 1.0}, "structure": {"cell": {"a": 3.919, "c": 10.878}, "sites": [["Y", "2a", 0, 0, 0], ["Fe", "4d", 0, 0.5, 0.25], ["Ge", "4e", 0, 0, 0.3857]], "relaxed_in": "r²SCAN", "starting_structure": "a calculated one from the Materials Project"}, "ground_state": {"method": "r²SCAN", "program": "dft", "energy_above_hull_meV_per_atom": 0, "magnetic_order": "ferromagnetic"}, "notes_on_the_results": {"notes": ["Relaxing moves the nearest atoms: 4 Fe by 0.13 Å inwards; 1 Ge by 0.09 Å inwards.", "A learned potential (PET-OMat) gave DFT its first guess, and found no other low minimum by pushing the atoms around this vacancy."]}, "run_times": {"this_property": ["The learned potential PET-OMat, relaxations of a supercell with a vacancy (59 atoms, 1 defect position): 39 s on 16 vCPUs (AMD EPYC).", "r²SCAN relaxation in a fixed cell, 2 runs (16 k-points, spin-polarised): 58 s (60 atoms, 4 steps) and 1.8 min (59 atoms, 5 steps) on 16 vCPUs (AMD EPYC).", "r²SCAN single point, 2 runs (5 atoms, spin-polarised): 7 s (192 k-points) and 18 s (1,728 k-points) on 4 vCPUs (AMD EPYC).", "r²SCAN single point, 2 runs (59 atoms, spin-polarised): 49 s (16 k-points) and 6.0 min (144 k-points) on 16 vCPUs (AMD EPYC).", "Together these used 2.7 vCPU-hours.", "Its runs, timed or not, include those on the perfect crystal, but not any shared ones behind its element's energy."]}}